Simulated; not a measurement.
{"series": "Core levels of the products of the adsorption of SiH3(NEt2) on the metals, nitrides and oxides that meet in selective deposition", "what_changes": "the surface", "about": "These values are gathered from the members' own records, and the series may have further members that aren't given here. A pair of members is compared in the methods that have both. The methods disagree on it if two put it in opposite orders, each by more than any stated margin, and it's otherwise too close to tell if one is within that margin. Signs are counted likewise. A percentage is null where the mean size is within the margin. Agreement between methods doesn't show that they're right.", "quantities": [{"quantity": "Si 2p3/2 binding energy from the Fermi level, in eV", "methods_and_checks": ["Plane-wave PAW DFT in VASP 6.6.1, as the difference of total energies with and without a core hole, corrected on a surface for the hole's periodic images. Each functional takes the same structure, which r²SCAN+rVV10 in our DFT code relaxed, mostly from a learned potential's proposal. Each element's binding energies are tied to one measured line, so the functionals' agreement on their size shows little, and it's their changes between members that test them. The runs have a frozen core, and on our test molecules r²SCAN's 2p shifts of Al, Si, P and S were on average 6 to 7% larger than all-electron PySCF's, by up to 0.6 eV, and some metals' were off by as large a share or more. A small shift whose initial- and final-state parts nearly cancel can be off by a larger one. A member with unlike atoms of an element gives the sort that its note names. Unless the quantity names an element, that atom can be of another element from one member to the next, as the one that binds comes first. Outside metals each face has its own zero, its vacuum level, so a change of binding energy between faces includes that of their potentials, and spectra wouldn't show it as it stands. Members can differ in their site and coverage, and their own records have the known errors."], "members": [{"member": "bare Ru(0001)", "note": "2p3/2 of Si in C4H10NSi, bonded to H and N, and to 3 Ru of the surface; its sort is unchecked against measurements", "r²SCAN": 99.3, "RPBE": 99.36, "PBEsol": 99.42}, {"member": "Ru(0001), with a quarter layer of O in hcp hollows (2×2)", "note": "2p3/2 of Si in C4H11NSi, bonded to H and N, and to O and Ru of the surface; its sort is unchecked against measurements", "r²SCAN": 100.17, "RPBE": 100.18, "PBEsol": 100.18}, {"member": "bare Mo(110)", "note": "2p3/2 of Si in C4H11NSi, bonded to 2 H and N, and to 3 Mo of the surface; its sort is unchecked against measurements", "r²SCAN": 100.09, "RPBE": 100.11, "PBEsol": 100.14}], "agreement": {"margin": 0.1, "all methods": {"on_each_member's_sign": {"agree": 3, "disagree": 0}, "on_each_pair's_order": {"agree": 2, "disagree": 0, "too_close_to_tell": 1}}, "RPBE against r²SCAN": {"on_each_member's_sign": {"agree": 3, "disagree": 0}, "on_each_pair's_order": {"agree": 2, "disagree": 0, "too_close_to_tell": 1}, "mean_difference": 0.03, "mean_absolute_difference_as_percent_of_the_mean_size": 0.0, "mean_absolute_difference_in_changes_between_members_as_percent_of_their_mean_size": 5.7}, "PBEsol against r²SCAN": {"on_each_member's_sign": {"agree": 3, "disagree": 0}, "on_each_pair's_order": {"agree": 2, "disagree": 0, "too_close_to_tell": 1}, "mean_difference": 0.06, "mean_absolute_difference_as_percent_of_the_mean_size": 0.1, "mean_absolute_difference_in_changes_between_members_as_percent_of_their_mean_size": 12.6}}}, {"quantity": "shift from free SiH3(NEt2)'s Si bonded to 3 H and N, in eV", "methods_and_checks": ["Plane-wave PAW DFT in VASP 6.6.1, as the difference of total energies with and without a core hole, corrected on a surface for the hole's periodic images. Each functional takes the same structure, which r²SCAN+rVV10 in our DFT code relaxed, mostly from a learned potential's proposal. Each element's binding energies are tied to one measured line, so the functionals' agreement on their size shows little, and it's their changes between members that test them. The runs have a frozen core, and on our test molecules r²SCAN's 2p shifts of Al, Si, P and S were on average 6 to 7% larger than all-electron PySCF's, by up to 0.6 eV, and some metals' were off by as large a share or more. A small shift whose initial- and final-state parts nearly cancel can be off by a larger one. A member with unlike atoms of an element gives the sort that its note names. Unless the quantity names an element, that atom can be of another element from one member to the next, as the one that binds comes first. Outside metals each face has its own zero, its vacuum level, so a change of binding energy between faces includes that of their potentials, and spectra wouldn't show it as it stands. Members can differ in their site and coverage, and their own records have the known errors."], "members": [{"member": "bare Ru(0001)", "note": "2p3/2 of Si in C4H10NSi, bonded to H and N, and to 3 Ru of the surface; counted from free SiH3(NEt2)'s Si bonded to 3 H and N; its sort is unchecked against measurements", "r²SCAN": -2.2, "RPBE": -2.26, "PBEsol": -1.92}, {"member": "Ru(0001), with a quarter layer of O in hcp hollows (2×2)", "note": "2p3/2 of Si in C4H11NSi, bonded to H and N, and to O and Ru of the surface; counted from free SiH3(NEt2)'s Si bonded to 3 H and N; its sort is unchecked against measurements", "r²SCAN": -1.17, "RPBE": -1.28, "PBEsol": -1.03}, {"member": "bare Mo(110)", "note": "2p3/2 of Si in C4H11NSi, bonded to 2 H and N, and to 3 Mo of the surface; counted from free SiH3(NEt2)'s Si bonded to 3 H and N; its sort is unchecked against measurements", "r²SCAN": -1.82, "RPBE": -1.93, "PBEsol": -1.64}], "agreement": {"margin": 0.1, "all methods": {"on_each_member's_sign": {"agree": 3, "disagree": 0}, "on_each_pair's_order": {"agree": 3, "disagree": 0}}, "RPBE against r²SCAN": {"on_each_member's_sign": {"agree": 3, "disagree": 0}, "on_each_pair's_order": {"agree": 3, "disagree": 0}, "mean_difference": -0.0933, "mean_absolute_difference_as_percent_of_the_mean_size": 5.4, "mean_absolute_difference_in_changes_between_members_as_percent_of_their_mean_size": 4.9}, "PBEsol against r²SCAN": {"on_each_member's_sign": {"agree": 3, "disagree": 0}, "on_each_pair's_order": {"agree": 3, "disagree": 0}, "mean_difference": 0.2, "mean_absolute_difference_as_percent_of_the_mean_size": 11.6, "mean_absolute_difference_in_changes_between_members_as_percent_of_their_mean_size": 13.6}}}, {"quantity": "N 1s binding energy from the Fermi level, in eV", "methods_and_checks": ["Plane-wave PAW DFT in VASP 6.6.1, as the difference of total energies with and without a core hole, corrected on a surface for the hole's periodic images. Each functional takes the same structure, which r²SCAN+rVV10 in our DFT code relaxed, mostly from a learned potential's proposal. Each element's binding energies are tied to one measured line, so the functionals' agreement on their size shows little, and it's their changes between members that test them. The runs have a frozen core, and on our test molecules r²SCAN's 2p shifts of Al, Si, P and S were on average 6 to 7% larger than all-electron PySCF's, by up to 0.6 eV, and some metals' were off by as large a share or more. A small shift whose initial- and final-state parts nearly cancel can be off by a larger one. A member with unlike atoms of an element gives the sort that its note names. Unless the quantity names an element, that atom can be of another element from one member to the next, as the one that binds comes first. Outside metals each face has its own zero, its vacuum level, so a change of binding energy between faces includes that of their potentials, and spectra wouldn't show it as it stands. Members can differ in their site and coverage, and their own records have the known errors."], "members": [{"member": "bare Ru(0001)", "note": "1s of N in C4H10NSi, bonded to 2 C and Si, and to Ru of the surface; its sort is unchecked against measurements", "r²SCAN": 398.5, "RPBE": 398.56, "PBEsol": 398.7}, {"member": "Ru(0001), with a quarter layer of O in hcp hollows (2×2)", "note": "1s of N in C4H11NSi, bonded to 2 C and Si, and to Ru of the surface; its sort is unchecked against measurements", "r²SCAN": 398.53, "RPBE": 398.59, "PBEsol": 398.72}, {"member": "bare Mo(110)", "note": "1s of N in C4H11NSi, bonded to 2 C and Si, and to Mo of the surface; its sort is unchecked against measurements", "r²SCAN": 399.01, "RPBE": 399.03, "PBEsol": 399.18}], "agreement": {"margin": 0.1, "all methods": {"on_each_member's_sign": {"agree": 3, "disagree": 0}, "on_each_pair's_order": {"agree": 2, "disagree": 0, "too_close_to_tell": 1}}, "RPBE against r²SCAN": {"on_each_member's_sign": {"agree": 3, "disagree": 0}, "on_each_pair's_order": {"agree": 2, "disagree": 0, "too_close_to_tell": 1}, "mean_difference": 0.0467, "mean_absolute_difference_as_percent_of_the_mean_size": 0.0, "mean_absolute_difference_in_changes_between_members_as_percent_of_their_mean_size": 7.8}, "PBEsol against r²SCAN": {"on_each_member's_sign": {"agree": 3, "disagree": 0}, "on_each_pair's_order": {"agree": 2, "disagree": 0, "too_close_to_tell": 1}, "mean_difference": 0.187, "mean_absolute_difference_as_percent_of_the_mean_size": 0.0, "mean_absolute_difference_in_changes_between_members_as_percent_of_their_mean_size": 5.9}}}, {"quantity": "shift from free SiH3(NEt2)'s N bonded to 2 C and Si, in eV", "methods_and_checks": ["Plane-wave PAW DFT in VASP 6.6.1, as the difference of total energies with and without a core hole, corrected on a surface for the hole's periodic images. Each functional takes the same structure, which r²SCAN+rVV10 in our DFT code relaxed, mostly from a learned potential's proposal. Each element's binding energies are tied to one measured line, so the functionals' agreement on their size shows little, and it's their changes between members that test them. The runs have a frozen core, and on our test molecules r²SCAN's 2p shifts of Al, Si, P and S were on average 6 to 7% larger than all-electron PySCF's, by up to 0.6 eV, and some metals' were off by as large a share or more. A small shift whose initial- and final-state parts nearly cancel can be off by a larger one. A member with unlike atoms of an element gives the sort that its note names. Unless the quantity names an element, that atom can be of another element from one member to the next, as the one that binds comes first. Outside metals each face has its own zero, its vacuum level, so a change of binding energy between faces includes that of their potentials, and spectra wouldn't show it as it stands. Members can differ in their site and coverage, and their own records have the known errors."], "members": [{"member": "bare Ru(0001)", "note": "1s of N in C4H10NSi, bonded to 2 C and Si, and to Ru of the surface; counted from free SiH3(NEt2)'s N bonded to 2 C and Si; its sort is unchecked against measurements", "r²SCAN": -0.41, "RPBE": -0.49, "PBEsol": -0.25}, {"member": "Ru(0001), with a quarter layer of O in hcp hollows (2×2)", "note": "1s of N in C4H11NSi, bonded to 2 C and Si, and to Ru of the surface; counted from free SiH3(NEt2)'s N bonded to 2 C and Si; its sort is unchecked against measurements", "r²SCAN": -0.22, "RPBE": -0.31, "PBEsol": -0.11}, {"member": "bare Mo(110)", "note": "1s of N in C4H11NSi, bonded to 2 C and Si, and to Mo of the surface; counted from free SiH3(NEt2)'s N bonded to 2 C and Si; its sort is unchecked against measurements", "r²SCAN": -0.32, "RPBE": -0.45, "PBEsol": -0.21}], "agreement": {"margin": 0.1, "all methods": {"on_each_member's_sign": {"agree": 3, "disagree": 0}, "on_each_pair's_order": {"agree": 1, "disagree": 0, "too_close_to_tell": 2}}, "RPBE against r²SCAN": {"on_each_member's_sign": {"agree": 3, "disagree": 0}, "on_each_pair's_order": {"agree": 1, "disagree": 0, "too_close_to_tell": 2}, "mean_difference": -0.1, "mean_absolute_difference_as_percent_of_the_mean_size": 31.6, "mean_absolute_difference_in_changes_between_members_as_percent_of_their_mean_size": 26.3}, "PBEsol against r²SCAN": {"on_each_member's_sign": {"agree": 3, "disagree": 0}, "on_each_pair's_order": {"agree": 1, "disagree": 0, "too_close_to_tell": 2}, "mean_difference": 0.127, "mean_absolute_difference_as_percent_of_the_mean_size": 40.0, "mean_absolute_difference_in_changes_between_members_as_percent_of_their_mean_size": 26.3}}}, {"quantity": "C 1s binding energy from the Fermi level, in eV", "methods_and_checks": ["Plane-wave PAW DFT in VASP 6.6.1, as the difference of total energies with and without a core hole, corrected on a surface for the hole's periodic images. Each functional takes the same structure, which r²SCAN+rVV10 in our DFT code relaxed, mostly from a learned potential's proposal. Each element's binding energies are tied to one measured line, so the functionals' agreement on their size shows little, and it's their changes between members that test them. The runs have a frozen core, and on our test molecules r²SCAN's 2p shifts of Al, Si, P and S were on average 6 to 7% larger than all-electron PySCF's, by up to 0.6 eV, and some metals' were off by as large a share or more. A small shift whose initial- and final-state parts nearly cancel can be off by a larger one. A member with unlike atoms of an element gives the sort that its note names. Unless the quantity names an element, that atom can be of another element from one member to the next, as the one that binds comes first. Outside metals each face has its own zero, its vacuum level, so a change of binding energy between faces includes that of their potentials, and spectra wouldn't show it as it stands. Members can differ in their site and coverage, and their own records have the known errors."], "members": [{"member": "bare Ru(0001)", "note": "1s of C in C4H10NSi, bonded to 2 H and C, and to 2 Ru of the surface; its sort is unchecked against measurements", "r²SCAN": 283.98, "RPBE": 284.05, "PBEsol": 284.15}, {"member": "Ru(0001), with a quarter layer of O in hcp hollows (2×2)", "note": "1s of C in C4H11NSi, bonded to 2 H, N and C; its sort is unchecked against measurements", "r²SCAN": 285.33, "RPBE": 285.33, "PBEsol": 285.3}, {"member": "bare Mo(110)", "note": "1s of C in C4H11NSi, bonded to 2 H and C, and to 3 Mo of the surface; its sort is unchecked against measurements", "r²SCAN": 284.49, "RPBE": 284.54, "PBEsol": 284.64}]}, {"quantity": "shift from free SiH3(NEt2)'s C bonded to 3 H and C, in eV", "methods_and_checks": ["Plane-wave PAW DFT in VASP 6.6.1, as the difference of total energies with and without a core hole, corrected on a surface for the hole's periodic images. Each functional takes the same structure, which r²SCAN+rVV10 in our DFT code relaxed, mostly from a learned potential's proposal. Each element's binding energies are tied to one measured line, so the functionals' agreement on their size shows little, and it's their changes between members that test them. The runs have a frozen core, and on our test molecules r²SCAN's 2p shifts of Al, Si, P and S were on average 6 to 7% larger than all-electron PySCF's, by up to 0.6 eV, and some metals' were off by as large a share or more. A small shift whose initial- and final-state parts nearly cancel can be off by a larger one. A member with unlike atoms of an element gives the sort that its note names. Unless the quantity names an element, that atom can be of another element from one member to the next, as the one that binds comes first. Outside metals each face has its own zero, its vacuum level, so a change of binding energy between faces includes that of their potentials, and spectra wouldn't show it as it stands. Members can differ in their site and coverage, and their own records have the known errors."], "members": [{"member": "bare Ru(0001)", "note": "1s of C in C4H10NSi, bonded to 2 H and C, and to 2 Ru of the surface; counted from free SiH3(NEt2)'s C bonded to 3 H and C; its sort is unchecked against measurements", "r²SCAN": -1.46, "RPBE": -1.53, "PBEsol": -1.19}, {"member": "Ru(0001), with a quarter layer of O in hcp hollows (2×2)", "note": "1s of C in C4H11NSi, bonded to 3 H and C; the mean of 1 at -0.32 and 1 at -0.78 in r²SCAN; counted from free SiH3(NEt2)'s C bonded to 3 H and C; its own record has a doubt; its sort is unchecked against measurements. With a hole in every cell the work function is under 2 eV, so the species probably draws too many electrons.", "r²SCAN": -0.55, "RPBE": -0.66, "PBEsol": -0.52}, {"member": "bare Mo(110)", "note": "1s of C in C4H11NSi, bonded to 2 H and C, and to 3 Mo of the surface; counted from free SiH3(NEt2)'s C bonded to 3 H and C; its sort is unchecked against measurements", "r²SCAN": -1.36, "RPBE": -1.46, "PBEsol": -1.13}], "agreement": {"margin": 0.1, "all methods": {"on_each_member's_sign": {"agree": 3, "disagree": 0}, "on_each_pair's_order": {"agree": 2, "disagree": 0, "too_close_to_tell": 1}}, "RPBE against r²SCAN": {"on_each_member's_sign": {"agree": 3, "disagree": 0}, "on_each_pair's_order": {"agree": 2, "disagree": 0, "too_close_to_tell": 1}, "mean_difference": -0.0933, "mean_absolute_difference_as_percent_of_the_mean_size": 8.3, "mean_absolute_difference_in_changes_between_members_as_percent_of_their_mean_size": 4.4}, "PBEsol against r²SCAN": {"on_each_member's_sign": {"agree": 3, "disagree": 0}, "on_each_pair's_order": {"agree": 2, "disagree": 0, "too_close_to_tell": 1}, "mean_difference": 0.177, "mean_absolute_difference_as_percent_of_the_mean_size": 15.7, "mean_absolute_difference_in_changes_between_members_as_percent_of_their_mean_size": 26.4}}}, {"quantity": "shift from free SiH3(NEt2)'s C bonded to 2 H, N and C, in eV", "methods_and_checks": ["Plane-wave PAW DFT in VASP 6.6.1, as the difference of total energies with and without a core hole, corrected on a surface for the hole's periodic images. Each functional takes the same structure, which r²SCAN+rVV10 in our DFT code relaxed, mostly from a learned potential's proposal. Each element's binding energies are tied to one measured line, so the functionals' agreement on their size shows little, and it's their changes between members that test them. The runs have a frozen core, and on our test molecules r²SCAN's 2p shifts of Al, Si, P and S were on average 6 to 7% larger than all-electron PySCF's, by up to 0.6 eV, and some metals' were off by as large a share or more. A small shift whose initial- and final-state parts nearly cancel can be off by a larger one. A member with unlike atoms of an element gives the sort that its note names. Unless the quantity names an element, that atom can be of another element from one member to the next, as the one that binds comes first. Outside metals each face has its own zero, its vacuum level, so a change of binding energy between faces includes that of their potentials, and spectra wouldn't show it as it stands. Members can differ in their site and coverage, and their own records have the known errors."], "members": [{"member": "bare Ru(0001)", "note": "1s of C in C4H10NSi, bonded to 2 H, N and C; counted from free SiH3(NEt2)'s C bonded to 2 H, N and C; its sort is unchecked against measurements", "r²SCAN": -0.98, "RPBE": -1.11, "PBEsol": -0.93}, {"member": "Ru(0001), with a quarter layer of O in hcp hollows (2×2)", "note": "1s of C in C4H11NSi, bonded to 2 H, N and C; counted from free SiH3(NEt2)'s C bonded to 2 H, N and C; its sort is unchecked against measurements", "r²SCAN": -0.85, "RPBE": -0.97, "PBEsol": -0.81}, {"member": "bare Mo(110)", "note": "1s of C in C4H11NSi, bonded to 2 H, N and C, and to Mo of the surface; counted from free SiH3(NEt2)'s C bonded to 2 H, N and C; its sort is unchecked against measurements", "r²SCAN": -0.7, "RPBE": -0.87, "PBEsol": -0.64}], "agreement": {"margin": 0.1, "all methods": {"on_each_member's_sign": {"agree": 3, "disagree": 0}, "on_each_pair's_order": {"agree": 2, "disagree": 0, "too_close_to_tell": 1}}, "RPBE against r²SCAN": {"on_each_member's_sign": {"agree": 3, "disagree": 0}, "on_each_pair's_order": {"agree": 2, "disagree": 0, "too_close_to_tell": 1}, "mean_difference": -0.14, "mean_absolute_difference_as_percent_of_the_mean_size": 16.6, "mean_absolute_difference_in_changes_between_members_as_percent_of_their_mean_size": 17.9}, "PBEsol against r²SCAN": {"on_each_member's_sign": {"agree": 3, "disagree": 0}, "on_each_pair's_order": {"agree": 3, "disagree": 0}, "mean_difference": 0.05, "mean_absolute_difference_as_percent_of_the_mean_size": 5.9, "mean_absolute_difference_in_changes_between_members_as_percent_of_their_mean_size": 7.1}}}, {"quantity": "shift from the substrate's own line, of a surface atom that the species has changed, in eV", "methods_and_checks": ["Plane-wave PAW DFT in VASP 6.6.1, as the difference of total energies with and without a core hole, corrected on a surface for the hole's periodic images. Each functional takes the same structure, which r²SCAN+rVV10 in our DFT code relaxed, mostly from a learned potential's proposal. Each element's binding energies are tied to one measured line, so the functionals' agreement on their size shows little, and it's their changes between members that test them. The runs have a frozen core, and on our test molecules r²SCAN's 2p shifts of Al, Si, P and S were on average 6 to 7% larger than all-electron PySCF's, by up to 0.6 eV, and some metals' were off by as large a share or more. A small shift whose initial- and final-state parts nearly cancel can be off by a larger one. A member with unlike atoms of an element gives the sort that its note names. Unless the quantity names an element, that atom can be of another element from one member to the next, as the one that binds comes first. Outside metals each face has its own zero, its vacuum level, so a change of binding energy between faces includes that of their potentials, and spectra wouldn't show it as it stands. Members can differ in their site and coverage, and their own records have the known errors."], "members": [{"member": "bare Ru(0001)", "note": "3d5/2 of surface Ru bonded to H and 9 Ru, and to C of the species; its sort is unchecked against measurements", "r²SCAN": -0.19, "RPBE": -0.18, "PBEsol": -0.17}, {"member": "Ru(0001), with a quarter layer of O in hcp hollows (2×2)", "note": "3d5/2 of surface Ru bonded to 9 Ru, and to N of the species; its sort is unchecked against measurements", "r²SCAN": -0.05, "RPBE": -0.05, "PBEsol": -0.04}, {"member": "bare Mo(110)", "note": "3d5/2 of surface Mo bonded to 10 Mo, and to N and Si of the species; its sort is unchecked against measurements", "r²SCAN": -0.01, "RPBE": -0.03, "PBEsol": -0.03}], "agreement": {"margin": 0.1, "all methods": {"on_each_member's_sign": {"agree": 1, "disagree": 0, "too_close_to_tell": 2}, "on_each_pair's_order": {"agree": 2, "disagree": 0, "too_close_to_tell": 1}}, "RPBE against r²SCAN": {"on_each_member's_sign": {"agree": 1, "disagree": 0, "too_close_to_tell": 2}, "on_each_pair's_order": {"agree": 2, "disagree": 0, "too_close_to_tell": 1}, "mean_difference": -0.00333, "mean_absolute_difference_as_percent_of_the_mean_size": null, "mean_absolute_difference_in_changes_between_members_as_percent_of_their_mean_size": 16.7}, "PBEsol against r²SCAN": {"on_each_member's_sign": {"agree": 1, "disagree": 0, "too_close_to_tell": 2}, "on_each_pair's_order": {"agree": 2, "disagree": 0, "too_close_to_tell": 1}, "mean_difference": 0.00333, "mean_absolute_difference_as_percent_of_the_mean_size": null, "mean_absolute_difference_in_changes_between_members_as_percent_of_their_mean_size": 22.2}}}]}